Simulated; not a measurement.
{"formula": "Ga8SbAs7", "space_group": "F-43m", "property": "point defect", "of": {"defect": "C on Sb's site"}, "method": {"name": "HSE06 supercell at one k-point, with the atoms relaxed from where r²SCAN left them after a search in PBEsol, and corrected for its size, with r²SCAN's changes of energy in a larger supercell of 128 atoms", "program": "VASP 6.6.1, with our DFT code for the band gap and the permittivities, and pydefect 0.10.1 for the correction", "known_error": "Only two deep acceptors' levels were checked, which were 0.06 and 0.13 eV deeper than measured; those tests had no larger supercell and no relaxation in the hybrid."}, "notes": ["Only the nearest neighbours are listed, so longer bonds may be left out.", "A shallow level's depth isn't the hybrid's own, since the model takes its mass and permittivity from the study in r²SCAN.", "The remaining notes are on the crystal's structure and ground state.", "With spin–orbit coupling a gap in r²SCAN is usually too narrow, so it needn't be nearer the real one than the gap without."], "caution": "Some of these results are doubtful; see the notes after them.", "structure": {"cell": {"a": 11.455}, "sites": [["Ga", "16e", 0.1295, 0.1295, 0.1295], ["Ga", "16e", 0.6247, 0.6247, 0.6247], ["Sb", "4a", 0, 0, 0], ["As", "4b", 0.5, 0.5, 0.5], ["As", "24g", 0.0001, 0.25, 0.25]], "relaxed_in": "r²SCAN", "starting_structure": "an ordered model of a disordered alloy, made by putting other elements into a structure from the Materials Project or the Crystallography Open Database and relaxing it with the learned potential PET-OMat"}, "values": {"host_band_gap_eV": 0.92, "stable_charges": [0, -1], "transition_levels": [{"charges": "0/-1", "above_valence_band_eV": 0.03, "below_conduction_band_eV": 0.89, "kind": "shallow acceptor"}]}, "ground_state": {"method": "r²SCAN", "program": "our DFT code", "energy_above_hull_meV_per_atom": 18, "magnetic_order": "none"}, "notes_on_the_results": {"notes": ["Charges from +1 to −1 were calculated, in a supercell of 64 atoms whose images lie 11.5 Å apart. There, at one mean-value k-point, away from Γ, VASP relaxed nine defect structures with PBEsol, and then, with r²SCAN, the best at each charge that the defect held. A relaxation stops, often at its first step in the second functional, once it is predicted to gain under 4 meV more in the first or 8 meV in the second, and that gain is counted. One that runs out of steps may have up to 50 meV left. The size correction (after Kumagai and Oba) uses a static permittivity of 13.2, from our DFT code's perturbation theory with r²SCAN. That functional gives this crystal a direct gap of only 0.55 eV, so the permittivity is a rough one, from a coarse k-mesh that avoids the points of high symmetry.", "VASP then relaxed the perfect cell and three of the defect's structures in HSE06, on the same lattice. The perfect cell's atoms moved by up to 0.01 Å, which gained 0.00 eV, and the defect's structures were given the same moves beforehand. The valence-band top is the perfect cell's highest level, moved by r²SCAN's step from its k-point to the true top. The gap of 0.92 eV is HSE06's by our DFT code on r²SCAN's structure, plus the 0.01 eV by which relaxing widened it at the cell's k-point. These values leave out spin–orbit coupling, which narrows the ground state's gap by 0.14 eV.", "With r²SCAN, VASP also relaxed the states that are stable or nearly so in a larger supercell, of 128 atoms whose images lie 16.2 Å apart, and corrected them likewise. That changed their energies by −0.09 eV at −1. HSE06 wasn't run in that cell, and its energies at those charges are given the same changes.", "As the Fermi level rises through the gap, the defect's charge goes from 0 to −1. (0/−1) is shallow: no deeper state of its hole was found, and a hydrogen-like model with a calculated band mass of 0.39 free-electron masses binds it by roughly 0.03 eV. No positive state was found to be stable in the gap.", "Counting from the valence-band top, the study from r²SCAN's energies, in HSE06's gap of 0.91 eV on r²SCAN's structure, has (0/−1) shallow, about 0.03 eV from the valence-band top by a hydrogen-like model.", "At a charge of −1, it has 4 Ga at 2.04 Å, where Sb had 4 Ga at 2.56 Å.", "In HSE06 some of the charge is in a band at a charge of 0, so that state is left out.", "The defect's own relaxation in HSE06 gained 0.01 eV at +1 and 0.00 eV at −1.", "These further numbers aren't settled. A state at a charge of 0 isn't counted, since some of the charge is in a band. If it is counted, then by HSE06's own states, at +1, 0 and −1, (0/−1) lies 0.06 eV inside the valence band. The energy of so spread a hole depends on the cell. At its one k-point, the perfect crystal's highest filled level lies 0.21 eV below the valence-band top, and the hole gains up to 0.09 eV by exchange with itself.", "The remaining notes are on the crystal's structure and ground state.", "Without spin–orbit coupling, a narrow gap in r²SCAN of a compound of Sb, Te, Hg or Tl can be too wide as well as too narrow."]}, "run_times": {"this_property": ["Our DFT code, r²SCAN single point (16 atoms, 3×3×3 k-mesh): 9 s on 4 vCPUs (Intel Xeon Platinum 8488C).", "Our DFT code, HSE06 single point (16 atoms, 4×4×4 k-mesh): 40 s on 16 vCPUs (AMD EPYC).", "Our DFT code, r²SCAN single point with band energies (16 atoms, 4×4×4 k-mesh, bands at 4 k-points): 15 s on 4 vCPUs (Intel Xeon 6975P-C).", "Our DFT code, r²SCAN DFPT permittivity and Born charges with their ground state (16 atoms, 3×3×3 k-mesh): 7.4 min on 4 vCPUs (Intel Xeon Platinum 8175M).", "Our DFT code, r²SCAN DFPT Γ-point phonons with their ground state (16 atoms, 3×3×3 k-mesh): 15 min on 16 vCPUs (AMD EPYC).", "pydefect, finite-size charge corrections, 11 runs: 2 to 4 s each on 4 vCPUs (AMD EPYC), summing to 24 s.", "Its runs, timed or not, include those on the perfect crystal, and the semilocal search for the defect's structures."]}}